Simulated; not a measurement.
{"formula": "Zr2FeRh", "space_group": "P4/mmm", "property": "magnetic ground state among collinear orders", "method": {"name": "r²SCAN", "program": "dft", "known_error": "On metals of V to Ni other than oxides and halides in our tests, it told rightly whether a magnet has a net moment or is an antiferromagnet in 82 of 96, made strong magnets' net moments 14% too large on average, and gave moments to 13 of 22 that have no magnetic order. Its competing phases and elements may have used any of our builds. Put on one zero, their energies agreed within 0.13 meV per atom in nine of ten, but about one magnetic run in fifty ended in another state."}, "notes": ["The moments are spins alone, and a site's is that within a sphere whose radius is about 0.4 of its atom's shortest bond.", "The polarisation is averaged over about 0.1 eV.", "Moments that are too large can reverse the polarisation's sign, as they do in iron.", "r²SCAN puts the magnetic metals Cr, Fe and Co too low in energy beside many of their compounds, so one that has been made can seem unstable, most of all where that element is among its competing phases.", "In our tests r²SCAN made most magnetic metals' net moments too large, a few by over half. A weak moment can be several times too large, and even a large one may not be real."], "caution": "Some of these results are doubtful; see the notes after them.", "values": {"magnetic_order": "ferromagnetic", "kind_of_order_is_decided_in_this_method": true, "net_moment_μB_per_formula_unit": 0.85, "magnetisation_T": 0.15, "site_moments_μB": {"Zr": -0.26, "Fe": 1.79, "Rh": 0.05}, "spin_polarisation_at_fermi_level_percent": 46, "list_of_orders": [{"order": "parallel spins", "energy_meV_per_magnetic_atom": 0}, {"order": "spins opposed in none of the Fe–Fe pairs at 3.24 Å, none at 4.58 Å and half at 6.50 Å", "energy_meV_per_magnetic_atom": 17.7}, {"order": "spins opposed in none of the Fe–Fe pairs at 3.24 Å, none at 4.58 Å and all at 6.50 Å", "energy_meV_per_magnetic_atom": 51}, {"order": "spins opposed in half of the Fe–Fe pairs at 3.24 Å, all at 4.58 Å and none at 6.50 Å", "energy_meV_per_magnetic_atom": 90}, {"order": "spins opposed in all of the Fe–Fe pairs at 3.24 Å, none at 4.58 Å and none at 6.50 Å", "energy_meV_per_magnetic_atom": 176}]}, "structure": {"cell": {"a": 3.236, "c": 6.501}, "sites": [["Zr", "2g", 0, 0, 0.2412], ["Fe", "1c", 0.5, 0.5, 0], ["Rh", "1d", 0.5, 0.5, 0.5]], "relaxed_in": "r²SCAN", "starting_structure": "a guess, made by putting other elements into a known structure and scaling its cell"}, "ground_state": {"method": "r²SCAN", "program": "dft", "energy_above_hull_meV_per_atom": 45}, "notes_on_the_results": {"notes": ["By their coarse meshes of k-points, the list's energies can be several meV off.", "The opposed moments on Zr are too small to count in the order's name, and over 0.5 μB they would make it ferrimagnetic.", "This is the lowest state found from 13 collinear starts. The list's distances and energies, per Fe, are from rougher runs with fewer k-points, on the structure relaxed from parallel spins. With the two compared states relaxed and with the full k-points, the best other state lies 15.9 meV per Fe higher. The best other state turns over less often than the simplest orders do, as with two layers up and two down, or unevenly, as with one spin in four. Against parallel spins, the lowest of the simplest lies at +50 meV per Fe with the full k-points. The list leaves out further states, from +125 up."]}}